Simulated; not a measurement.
{"defect": "Al in place of In", "place": "3.1 Å into the amorphous In₃GaZn₂O₈ from interface 1, amorphous In₃GaZn₂O₈ under amorphous Al₂O₃", "stack": "amorphous Al₂O₃ on amorphous In₃GaZn₂O₈", "series": ["Al on the In site of amorphous In₃GaZn₂O₈ in a stack of amorphous Al₂O₃ on amorphous In₃GaZn₂O₈, by its depth at interface 1, amorphous In₃GaZn₂O₈ under amorphous Al₂O₃"], "model": "The clean cell has 270 atoms and is 11.0 × 11.0 Å in the plane. It repeats 15 Å of amorphous In₃GaZn₂O₈ and 12 Å of amorphous Al₂O₃, with no vacuum. The periodic stack has 15 Å of amorphous In₃GaZn₂O₈ and 12 Å of amorphous Al₂O₃, with two abrupt interfaces and no hydrogen. Both glasses were melted and quenched together, with walls to keep their cations from mixing, on the learned potential NEP89, and then annealed on the learned potential PET-MAD, while a restraint kept the layers from polarising along the normal. This one was chosen from 8 that r²SCAN relaxed, by their energies, gaps, built-in fields and odd coordinations. It was quenched as InGaZnO₄, and In then replaced half of the Ga, evenly in depth and on the sites with more neighbours. r²SCAN aged it by keeping whichever of 882 local disturbances lowered it, and relaxed its atoms and its period at a fixed area. The glass rearranged on that replacement, with atoms moving by up to 2.1 Å, so a site may have other neighbours than in the InGaZnO₄ stack. It is one model of many possible local structures.", "method": "Plane-wave PAW DFT in our DFT code, with waves that fade out about a cutoff of 510 eV and end at 561, the one k-point (¼, ¼, ¼) and 0.01 eV of Gaussian smearing. The meta-GGA r²SCAN and the screened hybrid HSE06 each relaxed all the atoms, at a fixed lattice. The learned potential PET-MAD, which knows no charge, relaxed 52 starts near this site and proposed 23 forms. Rough neutral single points, and then the relaxed states' orbitals, suggested which charges could be stable with the Fermi level between about -0.1 and 2.5 eV on HSE06's scale below. No charge past ±4 was tried, nor past ±2 in a cell that differs from the clean one only by an O atom or an added H. r²SCAN relaxed the likeliest forms, and some that were built by rule, with the charge 0 or −1. In each charge that it held, it also relaxed any new form among the lowest two that another learned potential found from those forms and 32 or more distortions. That search had two rounds, whose starts and forms are counted together, repeats included. The second had more and other distortions, and handed up to twice as many forms to r²SCAN. HSE06 relaxed the lowest of them and further starts, with the charge 0 or −1. Each charge's lowest state was then solved again, in every functional, with a free spin and a search for lower electronic states. A charge counts only if it stays at the defect. Its periodic images are removed by this study's own solution of Komsa and Pasquarello's model, with a Gaussian charge and a fitted dipole between layers of calculated permittivity, lined up at the far atoms. As a check, HSE06 relaxed each state again in a cell of twice the area, without that search. A layer's band edges are calculated apart, in the same functional on a k-mesh, and lined up by the potential at its inner atoms. They are the bulk material's, and lack a thin layer's confinement, though a monolayer's are those of the lone sheet. A crystal's have r²SCAN's shift from spin–orbit coupling, which nothing else has, and a glass's lie in the tails of its bands. No energy has vibrations or temperature.", "known_errors": "Against 10 measured levels of dangling bonds at Si and SiC under SiO₂, HSE06 was 0.58 eV off on average (28% of the gap). That failed our check, as it did no better between like cases than predicting no change. On Si its +1/0 levels were on average 0.31 eV too low (28%), and its 0/−1 levels 0.13 eV too high (12%). On SiC those of a C adatom over a second-layer C, which may not be the measured centre, were 2.01 eV too high (62%). Against 46 measured levels of main-group defects in bulk crystals, placed in the middle of such stacks' channels, HSE06 gave a value for 43, and was 0.13 eV off on average (7% of the gap). That missed our marks, but beat predicting no change between like cases. Against 24 measured levels of transition metals placed likewise, HSE06 was 0.18 eV off on average (13% of the gap). That passed our check. Against 9 measured levels in insulators, which are less surely assigned, HSE06 gave a value for 7, and was 0.54 eV off on average (8% of the insulator's calculated gap), mostly too low. That missed our marks, but beat predicting no change between like cases. Against 36 measured valence offsets at insulators, HSE06 was 0.73 eV off on average (36% of their size), mostly too low. That missed our marks, but beat predicting no change between like cases. HSE06's isotropic hyperfine couplings were a median of 22% from 9 measured ones. That missed our marks, but beat predicting no change between like cases. A 4×4 k-mesh moved r²SCAN's formation energies of seven defects by up to 0.03 eV (about 1%) in a stack on Si that is 12 Å wide, and a Si vacancy's by 0.18 eV (about 5%) in one of 11 Å. The search for forms had one round unless the method says two, and it can miss a lower one, above all in a glass. After one round, a harder search put some charge over 0.1 eV lower in r²SCAN in 18 of 70 random defects, by 0.55 eV on average (19% of those formation energies) and up to 1.3. After two, a third round did so in 8 of 50 others, by 0.47 eV on average (23% of those formation energies) and up to 1.0. A state with fewer than two unpaired electrons had our DFT code's light search for lower electronic states, and its standard one lowered none of 180 such states. In 139 defects, VASP's r²SCAN levels on the same structures differed by 0.02 eV on average (0.8% of the first layer's HSE06 gap).", "notes": ["In HSE06 these atoms have left their sites in the clean stack, by up to 1.6 Å: in charge 0, Al271. The energies and levels of such a charge include that rearrangement.", "None of the other charges that were tried gave HSE06 a deep level in that range. This cell can't show a shallow level.", "In HSE06 the valence band of amorphous Al₂O₃ reaches into the gap of amorphous In₃GaZn₂O₈, to 0.15 eV, so a level or a Fermi level under that lies in that band."], "conventions": "Edges, levels and orbitals count from each functional's own valence edge of amorphous In₃GaZn₂O₈, where that layer comes nearest to the defect. A formation energy has the Fermi level there, and exchanges atoms with fcc Al and tetragonal In. A solid element has its r²SCAN structure, a dense k-mesh, and no spin unless it's Cr, Mn, Fe, Co or Ni. A hybrid's energy for a metal is a doubtful zero, as the program often warned there of an unstable state, and its search lowered Co and Ni by 0.1 to 0.3 eV an atom. Atoms keep their numbers in the clean stack. The near atoms' places count from the defect's centre, with z across the layers. Each is at its periodic image nearest that, so a bond may cross the cell's edge. An IAO charge is an atom's charge in our DFT code's intrinsic atomic orbitals.", "the_site_in_the_clean_stack_in_HSE06": {"atoms": [{"atom": "In39", "bonds_angstrom": ["O 2.026", "O 2.059", "O 2.132", "O 2.169"], "bond_angles_degrees": [81.5, 91.4, 100.8, 106.1, 119.9, 145.2], "iao_charge": 1.26}]}, "band_edges_eV": {"HSE06": {"amorphous In₃GaZn₂O₈": {"valence": 0.0, "conduction": 2.26}, "amorphous Al₂O₃": {"valence": 0.15, "conduction": 5.59}}, "HISS": {"amorphous In₃GaZn₂O₈": {"valence": 0.0, "conduction": 3.19}, "amorphous Al₂O₃": {"valence": 0.06, "conduction": 6.57}}, "TASK": {"amorphous In₃GaZn₂O₈": {"valence": 0.0, "conduction": 2.07}, "amorphous Al₂O₃": {"valence": 0.04, "conduction": 6.15}}, "r²SCAN": {"amorphous In₃GaZn₂O₈": {"valence": 0.0, "conduction": 1.18}, "amorphous Al₂O₃": {"valence": 0.14, "conduction": 4.52}}}, "lowest held charges as the Fermi level rises through the gap of amorphous In₃GaZn₂O₈": {"HSE06": ["0"], "HISS": ["0"], "TASK": ["0"], "r²SCAN": ["0"]}, "charge_states": [{"charge": "0", "formation_energy_eV": {"HSE06": -3.65, "HISS": -3.89, "r²SCAN": -3.23}, "in_HSE06": {"net_spin_moment_mu_B": 0, "atoms": [{"atom": "Al271", "bonds_angstrom": {"O218": 1.752, "O70": 1.777, "O117": 1.798, "O102": 1.829}, "bond_angles_degrees": [101.0, 102.8, 104.2, 110.4, 112.7, 125.1], "iao_charge": 1.29}, {"atom": "In31", "bonds_angstrom": {"O130": 1.999, "O112": 2.03, "O70": 2.06, "O206": 2.15}, "bond_angles_degrees": [83.3, 97.8, 99.9, 113.6, 125.3, 131.2], "iao_charge": 1.25, "iao_charge_in_the_clean_stack": 1.25}, {"atom": "O117", "bonds_angstrom": {"Al271": 1.798, "Ga8": 1.862, "In25": 2.32}, "bond_angles_degrees": [103.6, 118.2, 137.6], "iao_charge": -0.85, "iao_charge_in_the_clean_stack": -0.82}, {"atom": "In36", "bonds_angstrom": {"O261": 2.058, "O245": 2.117, "O206": 2.138, "O75": 2.211, "O70": 2.245}, "iao_charge": 1.2, "iao_charge_in_the_clean_stack": 1.15}, {"atom": "O224", "bonds_angstrom": {"Zn50": 1.903, "Zn56": 1.984, "In38": 2.18, "In6": 2.271}, "bond_angles_degrees": [87.1, 90.5, 90.6, 110.7, 124.5, 143.0], "iao_charge": -1.12, "iao_charge_in_the_clean_stack": -1.1}, {"atom": "Zn43", "bonds_angstrom": {"O193": 1.847, "O245": 1.931, "O85": 2.076, "O129": 2.197}, "bond_angles_degrees": [79.8, 83.8, 91.2, 108.7, 118.7, 148.8], "iao_charge": 1.51, "iao_charge_in_the_clean_stack": 1.53}, {"atom": "O70", "bonds_angstrom": {"Al271": 1.777, "In31": 2.06, "In36": 2.245}, "bond_angles_degrees": [96.0, 104.0, 118.6], "iao_charge": -0.88, "iao_charge_in_the_clean_stack": -0.93}, {"atom": "Zn44", "bonds_angstrom": {"O193": 1.905, "O138": 1.908, "O104": 2.091, "O74": 2.144}, "bond_angles_degrees": [88.5, 88.8, 101.4, 106.7, 112.5, 142.7], "iao_charge": 1.51, "iao_charge_in_the_clean_stack": 1.52}], "new_bonds_angstrom": {"In6–O132": 2.41, "Ga11–O264": 2.07, "Ga15–O203": 2.27, "In38–O224": 2.18, "Zn43–O129": 2.2, "Zn44–O104": 2.09, "Zn59–O138": 2.29, "O70–Al271": 1.78, "O102–Al271": 1.83, "O117–Al271": 1.8, "O134–Al171": 2.06, "O218–Al271": 1.75}, "broken_bonds_angstrom": {"In31–O117": 3.05, "In36–O224": 3.86, "Zn43–O70": 3.0, "Zn44–O264": 2.82, "O134–Al179": 2.51}, "largest_move_of_a_host_atom_angstrom": {"within 5 Å": 0.7, "beyond": 0.93}, "included_correction_for_periodic_images_eV": -0.01, "near_atoms_angstrom": {"Al271": [0.0, 0.0, 0.0], "O218": [1.22, 0.58, -1.11], "O70": [-1.41, 0.99, -0.42], "O117": [0.4, 0.48, 1.69], "O102": [0.0, -1.82, 0.15], "In31": [-0.95, 2.86, 0.32], "Zn53": [2.99, -0.08, -0.88], "Ga8": [2.17, 0.9, 2.08], "Ga7": [0.12, -2.55, 1.9], "In36": [-1.68, 1.64, -2.55], "Ga2": [0.08, -3.28, -1.13], "O261": [-1.46, -0.28, -3.27], "O253": [3.39, 1.0, 0.74], "In30": [1.51, 2.38, -2.31], "O130": [0.83, 3.39, 1.07], "O225": [-0.39, -1.58, 3.43], "O206": [-0.62, 3.31, -1.76], "In25": [-0.65, 0.5, 3.76], "O193": [-4.27, 0.42, 1.09], "Zn44": [-4.15, -1.43, 0.66], "O104": [-3.85, -1.75, -1.39], "Zn43": [-4.41, 1.11, -0.62], "O245": [-3.75, 1.18, -2.43], "O112": [-2.08, 4.24, 1.28], "O138": [-3.68, -3.13, 1.38], "O129": [4.78, 0.31, -1.56], "O74": [4.84, -2.14, 0.41], "In38": [-3.35, -3.78, -1.99], "O75": [-1.8, 2.33, -4.65], "Zn56": [-1.33, 5.07, -2.3], "O85": [-5.49, 2.87, -0.9], "O224": [-3.29, 5.15, -2.65], "In6": [-5.31, 4.89, -1.66], "Zn50": [-4.09, 4.97, -4.37]}}, "change of HSE06's formation energy in a cell of twice the area, eV": 0.13, "higher_forms_without_the_electronic_search": {"r²SCAN": [{"eV_higher": 0.21, "net_spin_moment_mu_B": 0, "new_bonds_angstrom": {"O70–Al271": 1.83, "O102–Al271": 1.92, "O218–Al271": 1.75, "O261–Al271": 1.81}}, {"eV_higher": 0.4, "net_spin_moment_mu_B": 0, "new_bonds_angstrom": {"In38–O224": 2.29, "O70–Al271": 1.84, "O102–Al271": 1.86, "O218–Al271": 1.76, "O261–Al271": 1.86}, "broken_bonds_angstrom": {"In36–O224": 3.54}}, {"eV_higher": 0.67, "net_spin_moment_mu_B": 0, "new_bonds_angstrom": {"O72–Al271": 1.92, "O102–Al271": 1.92, "O218–Al271": 1.74, "O261–Al271": 1.79}}, {"eV_higher": 0.81, "net_spin_moment_mu_B": 0, "new_bonds_angstrom": {"Zn53–O102": 2.05, "O70–Al271": 1.82, "O104–Al271": 1.78, "O134–Al171": 2.22, "O218–Al271": 1.81, "O261–Al271": 1.78}, "broken_bonds_angstrom": {"In10–O104": 3.57, "In29–O104": 2.59, "Zn41–O132": 2.53, "Zn53–O129": 3.3}}]}}], "to_add_to_HSE06's_formation_energies_eV": {"with Al from amorphous Al₂O₃ that is in equilibrium with the element O": 7.49}, "charges_tried_and_not_held": {"HSE06": {"−1": "an electron lay in the stack's own empty states, wholly or in part"}, "r²SCAN": {"−1": "an electron lay in the stack's own empty states, wholly or in part"}}, "agreement_of_the_functionals": {"formation_energies_of_one_sign": "1 of 1"}, "run_times": ["r²SCAN relaxation in our DFT code, 10 runs (270 atoms): 64 to 585 s each on 16 vCPUs (AMD EPYC, Intel Xeon).", "search of the defect's forms with the learned potential PET-MAD, 2 runs (270 atoms): 224 to 341 s each on 16 vCPUs (AMD EPYC).", "r²SCAN single point with a search for lower states in our DFT code, 2 runs (270 atoms): 129 to 207 s each on 16 vCPUs (AMD EPYC).", "r²SCAN rough single points on the proposed forms in our DFT code, 6 runs (270 atoms): 78 to 151 s each on 16 vCPUs (AMD EPYC, Intel Xeon 6975P-C).", "relaxations with a learned potential, and not DFT, 2 runs (270 atoms): 9 to 14 s each on one shared H100.", "r²SCAN single point with a search for lower states in our DFT code (270 atoms): 14 s on one H100.", "HSE06 relaxation in our DFT code, 2 runs (270 to 540 atoms): 25 to 32 s each on one H200.", "HSE06 single point with a search for lower states in our DFT code (270 atoms): 598 s on 32 vCPUs (AMD EPYC).", "HSE06 relaxation in our DFT code, 3 runs (270 to 540 atoms): 19 to 51 s each on one H100.", "HSE06 single point with a search for lower states in our DFT code (270 atoms): 38 s on one H100.", "HISS single point with a search for lower states in our DFT code (270 atoms): 55 s on one H100.", "HISS single point with a search for lower states in our DFT code (270 atoms): 909 s on 32 vCPUs (Intel Xeon).", "TASK single point with a search for lower states in our DFT code (270 atoms): 13 s on one H100.", "TASK single point with a search for lower states in our DFT code (270 atoms): 136 s on 16 vCPUs (AMD EPYC).", "r²SCAN relaxation in our DFT code (270 atoms): 13 s on one H100."]}